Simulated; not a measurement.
{"formula": "La2NiZn3Ge4", "space_group": "P-4m2", "property": "electric field gradients and quadrupole couplings", "method": {"name": "r²SCAN", "program": "our DFT code", "known_error": "In our tests on 74 crystals, 83 quadrupole couplings of various elements lay typically 10% from the measured ones, and within 25% four times in five, though small ones can be far off."}, "notes": ["The gradients are for atoms at rest. Vzz is the tensor's principal value of largest size. A coupling is the size of eQVzz/h, for the isotope's tabulated quadrupole moment Q (Stone, IAEA, INDC(NDS)-0833, 2021). A site's number counts its element's sites in the structure's order.", "The gradient at Ni is less sure than the known error says. In our repeats of gradients over 0.3 × 10²¹ V/m² that passed our other checks, our DFT code's and VASP's sizes differed by over a quarter at 17 of 48 sites of Ni and 12 of 44 of Ir, against 4% of all others."], "caution": "Some of these results are doubtful; see the notes after them.", "structure": {"cell": {"a": 4.328, "c": 10.145}, "sites": [["La", "2g", 0, 0.5, 0.2399], ["Ni", "1a", 0, 0, 0], ["Zn", "1b", 0.5, 0.5, 0], ["Zn", "2g", 0, 0.5, 0.6347], ["Ge", "1c", 0.5, 0.5, 0.5], ["Ge", "1d", 0, 0, 0.5], ["Ge", "2g", 0, 0.5, 0.8774]], "relaxed_in": "r²SCAN", "starting_structure": "a calculated one from the Alexandria database"}, "values": {"sites": {"La": {"Vzz_1e21_V_per_m2": -2.77, "asymmetry": 0.88, "Vzz_axis": "at right angles to c", "isotope": "139La", "quadrupole_coupling_size_MHz": 13.8, "highest_NQR_line_MHz": 2.72}, "Ni": {"Vzz_1e21_V_per_m2": -0.65, "asymmetry": 0.0, "isotope": "61Ni", "quadrupole_coupling_size_MHz": 2.55, "highest_NQR_line_MHz": 1.28}, "Zn1": {"Vzz_1e21_V_per_m2": -1.79, "asymmetry": 0.0, "isotope": "67Zn", "quadrupole_coupling_size_MHz": 5.27, "highest_NQR_line_MHz": 1.58}, "Zn2": {"Vzz_1e21_V_per_m2": -1.87, "asymmetry": 0.18, "isotope": "67Zn", "quadrupole_coupling_size_MHz": 5.53, "highest_NQR_line_MHz": 1.65}, "Ge1": {"Vzz_1e21_V_per_m2": -11.6, "asymmetry": 0.0, "isotope": "73Ge", "quadrupole_coupling_size_MHz": 55.0, "highest_NQR_line_MHz": 9.17}, "Ge2": {"Vzz_1e21_V_per_m2": -12.0, "asymmetry": 0.0, "isotope": "73Ge", "quadrupole_coupling_size_MHz": 56.9, "highest_NQR_line_MHz": 9.48}, "Ge3": {"Vzz_1e21_V_per_m2": -4.79, "asymmetry": 0.32, "isotope": "73Ge", "quadrupole_coupling_size_MHz": 22.7, "highest_NQR_line_MHz": 3.75}}}, "ground_state": {"method": "r²SCAN", "program": "our DFT code", "energy_above_hull_meV_per_atom": 63, "magnetic_order": "none"}, "notes_on_the_results": {"notes": ["At Ni, Zn1, Zn2, Ge1, Ge2 and Ge3, a coarser mesh of k-points may change the gradient by up to a quarter, or by 0.04 × 10²¹ V/m² where it is small.", "Where the asymmetry is near 1, Vzz's sign and axis say little."]}, "run_times": {"this_property": ["Our DFT code, r²SCAN single point with electric field gradients (10 atoms, 2,048 k-points): 36 s on 16 vCPUs (AMD EPYC).", "Our DFT code, r²SCAN single point with electric field gradients (10 atoms, 968 k-points): 63 s on 4 vCPUs (AMD EPYC).", "Together these used 14 vCPU-minutes."]}}